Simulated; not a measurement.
{"formula": "MgInGa4", "space_group": "F-43m", "property": "plasma frequency and Fermi velocity", "method": {"name": "r²SCAN", "program": "The DFT code and BoltzTraP2 26.3.1", "known_error": "In our tests on 28 metals, its plasma frequencies missed the measured ones by 13% in the median and were mostly too high, most of all in the magnets Fe and FeSn, at 1.7 and 2.6 times the measured."}, "notes": ["BoltzTraP2 interpolated the bands from 413 irreducible k-points. The sums over the Fermi surface are at 300 K, without spin–orbit coupling. The plasma frequency is Drude's, unscreened. All electrons are taken to have one mean free path λ, which isn't calculated. Correlations that make electrons heavier are left out."], "values": {"plasma_frequency_eV": 9.42, "rms_fermi_velocity_1e5_m_per_s": 12.6, "resistivity_times_mean_free_path_1e-16_ohm_m2": 7.34}, "structure": {"cell": {"a": 7.793}, "sites": [["Mg", "4a", 0, 0, 0], ["In", "4c", 0.25, 0.25, 0.25], ["Ga", "16e", 0.6252, 0.6252, 0.6252]], "relaxed_in": "r²SCAN", "starting_structure": "a calculated one from the Alexandria database"}, "ground_state": {"method": "r²SCAN", "program": "dft", "energy_above_hull_meV_per_atom": 144, "magnetic_order": "none"}, "notes_on_the_results": {"notes": ["On their own k-mesh, these sums have 0.42 states per eV and atom at the Fermi level."]}, "run_times": {"this_property": ["r²SCAN single point with band energies, 6 runs (6 atoms, 7×7×7 k-mesh): from 9 s (bands at 35 k-points) to 48 s (bands at 320 k-points) on 4 vCPUs (Intel Xeon), summing to 2.8 min.", "r²SCAN single point with band energies (6 atoms, 7×7×7 k-mesh, bands at 413 k-points): 11 s on 16 vCPUs (Intel Xeon).", "BoltzTraP2, band interpolation and Boltzmann transport, 4 runs (6 atoms, 6 bands): from 9 s (165 irreducible k-points) to 12 s (413 irreducible k-points) on 4 vCPUs (AMD EPYC), summing to 43 s.", "Together these used 17 vCPU-minutes."]}}